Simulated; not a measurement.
{"formula": "CrAu14Zn", "space_group": "Amm2", "property": "magnetic ground state among collinear orders", "method": {"name": "r²SCAN", "program": "dft", "known_error": "On metals of V to Ni other than oxides and halides in our tests, it told rightly whether a magnet has a net moment or is an antiferromagnet in 82 of 96, made strong magnets' net moments 14% too large on average, and gave moments to 13 of 22 that have no magnetic order. Its competing phases and elements may have used any of our builds. Put on one zero, their energies agreed within 0.13 meV per atom in nine of ten, but about one magnetic run in fifty ended in another state."}, "notes": ["The moments are spins alone, and a site's is that within a sphere whose radius is about 0.4 of its atom's shortest bond.", "A label such as Au5 counts that element's sites, in the structure's order.", "The values with spin–orbit coupling rest on a further run, with no atom moved and the spins started along c. All the others leave it out.", "Moments that are too large can reverse the polarisation's sign, as they do in iron.", "r²SCAN puts the magnetic metals Cr, Fe and Co too low in energy beside many of their compounds, so one that has been made can seem unstable, most of all where that element is among its competing phases.", "In our tests r²SCAN made most magnetic metals' net moments too large, a few by over half. A weak moment can be several times too large, and even a large one may not be real."], "caution": "Some of these results are doubtful; see the notes after them.", "values": {"magnetic_order": "ferromagnetic", "kind_of_order_is_decided_in_this_method": true, "net_moment_μB_per_formula_unit": 4.36, "magnetisation_T": 0.18, "site_moments_μB": {"Cr": 3.83, "Au5": 0.03}, "with_spin_orbit": {"sizes_of_spin_moments_μB": {"Cr": 3.81}, "net_spin_moment_μB_per_formula_unit": 4.41}, "without_it_on_the_same_k_points": {"sizes_of_spin_moments_μB": {"Cr": 3.83}, "net_spin_moment_μB_per_formula_unit": 4.49}, "list_of_orders": [{"order": "parallel spins", "energy_meV_per_magnetic_atom": 0}, {"order": "spins opposed in half of the Cr–Cr pairs at 5.76 Å and all at 9.46 Å", "energy_meV_per_magnetic_atom": 14.4}, {"order": "spins opposed in none of the Cr–Cr pairs at 5.76 Å and half at 9.46 Å", "energy_meV_per_magnetic_atom": 28}, {"order": "spins opposed in none of the Cr–Cr pairs at 5.76 Å and all at 9.46 Å", "energy_meV_per_magnetic_atom": 38}, {"order": "spins opposed in all of the Cr–Cr pairs at 5.76 Å and all at 9.46 Å", "energy_meV_per_magnetic_atom": 60}]}, "structure": {"cell": {"a": 9.499, "b": 5.866, "c": 9.908}, "sites": [["Cr", "2a", 0, 0, 0], ["Au", "2b", 0.5, 0, 0.1605], ["Au", "2b", 0.5, 0, 0.6606], ["Au", "4c", 0.2455, 0, 0.3309], ["Au", "4c", 0.2484, 0, 0.8315], ["Au", "4d", 0, 0.2498, 0.7521], ["Au", "4e", 0.5, 0.2487, 0.4121], ["Au", "8f", 0.24, 0.2487, 0.578], ["Zn", "2a", 0, 0, 0.5017]], "relaxed_in": "r²SCAN", "starting_structure": "a calculated one from the Alexandria database"}, "ground_state": {"method": "r²SCAN", "program": "dft", "energy_above_hull_meV_per_atom": 30}, "notes_on_the_results": {"notes": ["By their coarse meshes of k-points, the list's energies can be several meV off.", "The polarisation is averaged over about 0.1 eV, and is negative since it favours the minority spin.", "This is the lowest state found from seven collinear starts. The list's distances and energies, per Cr, are from rougher runs with fewer k-points, on the structure relaxed from parallel spins. With the two compared states relaxed and with the full k-points, the best other state lies 25 meV per Cr higher. The list leaves out further states, from +40 up.", "By our own fit to the orders' energies, the couplings compete. So a non-collinear order, which this search leaves out, may be lower."]}}